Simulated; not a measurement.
{"material": "amorphous Nb₅₁Ta₄₉ oxide", "family": "optical oxide films and glasses", "design": {"base": "Ta", "second": "Nb", "second_percent": 51, "third": null, "third_percent": 0, "fourth": null, "fourth_percent": 0}, "nominal_atomic_percent": {"Nb": 14.57, "O": 71.43, "Ta": 14.0}, "method": "One cell of this glass, which learned potentials quenched from the melt and DFT then relaxed. One cell's values scatter about the glass's. Springs kept the hot anions from pairing. So fast a quench leaves more disorder than a real glass has, and the composition may really crystallise or unmix. VASP then calculated the cells in r²SCAN+rVV10 at one k-point, without spin. A learned potential proposes how the ions follow a strain or a field, and directions in which it slides are pinned. That can leave one cell's modulus a fifth too high. The moduli are Voigt's averages, an upper bound. Neighbours are counted within 1.32 times the cation's usual distance to its three nearest anions, and their means are over the cations. The mean bond length averages each kind of bond's median. The formation energy is from the elements' crystals and molecules, with no correction. The electrons' responses are plain r²SCAN's. The spectrum is of independent electrons on a finer mesh, with the empty bands raised by HSE06's shift. Tauc's line is fitted where α is 30,000 to 200,000 per cm, and no gap is given where it ends well below the cells' lowest transitions. The index is at 633 nm, from ε∞ in a finite field, with that spectrum's dispersion.", "check_against_measurements": {"summary": "Against measurements on dense films and bulk glasses of oxides and oxynitrides, this method's mean error, and its root-mean-square error in a change, were: density 1% low and 5% (45 cases); Young's modulus 18% low and 21% (29 cases); index 1% high and 3% (34 cases); dielectric constant κ 3% low and 37% (76 cases); Tauc gap 13% low and 23% (31 cases, and 1 with no value). Over amorphous materials of all sorts, they were 1% high and 2% for 50 bond lengths, and 1% high and 13% for 53 coordination numbers. No formation energy or thermal conductivity was compared.", "properties": {"density": {"bar": "met", "least_change_taken_as_resolved": "12%"}, "Young's modulus": {"bar": "missed, with an error in a change of 21% (23% among films), against a bar of 11% and 64% for predicting no change", "least_change_taken_as_resolved": "26%"}, "refractive index": {"bar": "missed, with an error in a change of 4.1% among films, against a bar of 3.5% and 19% for predicting no change", "least_change_taken_as_resolved": "7%"}, "dielectric constant κ": {"bar": "missed, with an error in a change of 37% (45% among films), against a bar of 15% and 90% for predicting no change", "least_change_taken_as_resolved": "57%"}, "Tauc gap": {"bar": "missed, with an error in a change of 23%, against a bar of 9% and 39% for predicting no change", "least_change_taken_as_resolved": "26%"}, "mean bond length": {"bar": "missed, with an error in a change of 2.7% among films, against a bar of 2% and 22% for predicting no change", "least_change_taken_as_resolved": "4%"}, "mean coordination number": {"bar": "missed, with an error in a change of 13% (15% among films), against a bar of 10% and 69% for predicting no change", "least_change_taken_as_resolved": "17%"}}}, "atoms_in_the_cell": {"Nb": 14, "O": 70, "Ta": 14}, "density_g_per_cm3": 6.023, "youngs_modulus_gpa": 103.872, "mean_coordination": 5.75, "mean_bond_length_angstrom": 1.964, "formation_energy_ev_per_atom": -2.955, "static_dielectric_constant": 23.63, "refractive_index": 2.187, "tauc_gap_ev": 4.32, "bulk_modulus_gpa": 67.868, "shear_modulus_gpa": 41.718, "electronic_dielectric_constant": 4.549, "hse06_gap_between_levels_at_gamma_ev": 4.323, "failures": [], "structure_from_the_learned_potential": {"cubic_cell_side_angstrom": 11.135, "positions_angstrom": {"Nb": [[2.075, 2.047, 3.629], [3.236, 4.459, 1.183], [6.53, 3.215, 4.82], [7.558, 6.547, 7.779], [10.286, 0.727, 2.179], [9.935, 5.035, 9.221], [4.241, 0.035, 6.154], [8.629, 6.034, 4.328], [1.164, 8.94, 6.4], [5.032, 4.863, 7.573], [1.626, 5.345, 7.66], [10.559, 9.193, 9.515], [8.445, 1.998, 7.842], [8.283, 9.125, 3.156]], "O": [[1.056, 7.782, 1.832], [5.623, 6.307, 8.501], [3.057, 4.314, 8.435], [1.645, 4.45, 5.832], [7.184, 1.089, 8.829], [9.804, 2.742, 1.962], [2.384, 9.882, 0.986], [6.501, 7.431, 10.67], [7.346, 2.408, 6.256], [5.122, 10.679, 1.38], [6.991, 10.543, 3.28], [4.963, 4.956, 1.794], [4.023, 8.502, 10.77], [8.436, 0.032, 6.945], [4.402, 10.374, 4.303], [1.707, 1.332, 0.311], [0.509, 10.66, 9.765], [8.699, 3.672, 8.615], [0.835, 8.322, 4.692], [7.188, 7.577, 3.706], [10.055, 1.384, 8.676], [8.884, 4.078, 4.844], [8.248, 6.792, 5.873], [4.85, 3.912, 5.547], [0.677, 5.623, 9.278], [1.442, 3.725, 1.534], [10.596, 5.768, 4.938], [3.852, 1.365, 7.469], [2.595, 1.249, 5.086], [10.191, 0.846, 0.327], [8.992, 9.681, 4.836], [2.739, 6.105, 0.502], [6.195, 10.014, 9.958], [6.439, 2.214, 3.228], [9.699, 5.376, 0.056], [3.637, 1.287, 2.414], [3.209, 3.675, 3.416], [8.874, 9.998, 9.291], [10.856, 3.338, 10.428], [8.035, 5.922, 9.634], [5.114, 7.851, 1.92], [3.648, 3.395, 10.932], [7.295, 8.39, 7.807], [9.382, 1.004, 3.876], [1.182, 8.163, 10.072], [0.263, 10.678, 5.908], [3.572, 5.831, 6.608], [6.868, 5.007, 3.996], [10.849, 8.866, 7.72], [2.025, 6.011, 3.702], [0.92, 0.715, 2.762], [9.718, 7.994, 10.803], [5.29, 3.317, 8.623], [5.652, 10.442, 7.078], [9.527, 6.336, 7.917], [0.471, 2.953, 4.166], [5.286, 1.334, 5.078], [9.731, 10.065, 2.24], [10.673, 5.447, 2.442], [2.798, 9.829, 6.562], [9.61, 7.531, 3.338], [4.574, 6.317, 4.166], [7.607, 8.737, 1.26], [11.025, 4.269, 7.442], [6.808, 5.005, 6.813], [1.529, 7.165, 7.119], [1.746, 2.081, 8.95], [4.027, 0.85, 10.212], [9.955, 2.122, 6.225], [7.615, 6.019, 1.736]], "Ta": [[3.29, 5.09, 4.818], [5.855, 6.369, 2.762], [9.705, 0.172, 5.54], [10.686, 3.842, 5.548], [5.716, 8.967, 0.372], [3.626, 2.356, 9.069], [3.211, 0.379, 0.732], [0.248, 1.472, 9.997], [5.418, 0.428, 3.269], [10.735, 4.075, 1.164], [2.29, 8.035, 0.332], [0.413, 6.943, 3.36], [7.176, 10.266, 8.394], [8.199, 6.955, 0.201]]}}, "structure_relaxed_by_dft": {"cubic_cell_side_angstrom": 11.095, "positions_angstrom": {"Nb": [[2.064, 2.053, 3.561], [3.242, 4.412, 1.222], [6.488, 3.198, 4.805], [7.579, 6.551, 7.679], [10.247, 0.71, 2.151], [9.881, 5.052, 9.198], [4.217, 0.052, 6.106], [8.566, 5.954, 4.171], [1.15, 8.93, 6.392], [5.026, 4.898, 7.563], [1.619, 5.342, 7.646], [10.502, 9.145, 9.489], [8.371, 2.0, 7.849], [8.26, 9.112, 3.194]], "O": [[1.078, 7.791, 1.848], [5.659, 6.365, 8.441], [3.065, 4.327, 8.428], [1.648, 4.429, 5.835], [7.124, 1.063, 8.851], [9.741, 2.723, 1.983], [2.401, 9.841, 0.929], [6.342, 7.1, 10.934], [7.303, 2.418, 6.264], [5.112, 10.611, 1.33], [6.995, 10.554, 3.215], [4.962, 5.006, 1.768], [4.014, 8.359, 10.667], [8.367, 0.033, 6.93], [4.418, 10.373, 4.265], [1.733, 1.322, 0.251], [0.528, 10.605, 9.697], [8.657, 3.685, 8.609], [0.82, 8.299, 4.693], [7.086, 7.641, 3.72], [9.989, 1.383, 8.649], [8.827, 4.026, 4.75], [8.212, 6.705, 5.742], [4.807, 3.913, 5.58], [0.663, 5.614, 9.275], [1.455, 3.607, 1.603], [10.555, 5.723, 4.879], [3.864, 1.428, 7.392], [2.605, 1.238, 5.009], [10.182, 0.861, 0.308], [8.958, 9.643, 4.856], [2.657, 6.019, 0.527], [6.187, 9.779, 9.908], [6.423, 2.251, 3.163], [9.587, 5.274, 0.084], [3.654, 1.308, 2.349], [3.251, 3.672, 3.405], [8.838, 9.974, 9.284], [10.854, 3.324, 10.397], [8.031, 5.996, 9.578], [4.912, 7.907, 2.014], [3.649, 3.345, 10.924], [7.345, 8.392, 7.671], [9.362, 0.995, 3.874], [1.152, 8.11, 10.045], [0.273, 10.674, 5.894], [3.552, 5.856, 6.61], [6.751, 4.993, 4.005], [10.776, 8.843, 7.686], [2.018, 5.975, 3.692], [0.934, 0.708, 2.698], [9.644, 7.912, 10.763], [5.304, 3.349, 8.619], [5.62, 10.43, 7.061], [9.531, 6.344, 7.841], [0.486, 2.944, 4.177], [5.291, 1.376, 5.019], [9.692, 10.02, 2.198], [10.671, 5.438, 2.388], [2.791, 9.823, 6.545], [9.571, 7.523, 3.301], [4.559, 6.331, 4.188], [7.56, 8.653, 1.247], [10.98, 4.276, 7.426], [6.802, 4.981, 6.793], [1.515, 7.158, 7.105], [1.746, 2.093, 8.852], [4.067, 0.83, 10.109], [9.888, 2.131, 6.232], [7.737, 5.986, 1.965]], "Ta": [[3.28, 5.077, 4.831], [5.791, 6.429, 2.77], [9.67, 0.214, 5.554], [10.63, 3.847, 5.528], [5.676, 8.835, 0.413], [3.643, 2.37, 9.022], [3.251, 0.37, 0.675], [0.286, 1.451, 9.917], [5.417, 0.478, 3.203], [10.717, 4.006, 1.163], [2.295, 7.979, 0.323], [0.411, 6.93, 3.35], [7.139, 10.222, 8.361], [8.173, 6.859, 0.291]]}}, "run_times": ["melt and quench on the learned potential PET-MAD-S 1.6, 4 runs (98 atoms): 4,068 to 7,165 s each on 4 vCPUs (AMD EPYC, Intel Xeon).", "r²SCAN+rVV10 relaxation in VASP, 6 runs (98 atoms): 342 to 1,038 s each on 16 vCPUs (AMD EPYC, Intel Xeon).", "r²SCAN response to a field in VASP, 4 runs (98 atoms): 2,227 to 3,409 s each on 16 vCPUs (AMD EPYC, Intel Xeon).", "r²SCAN+rVV10 force constants in VASP, 4 runs (98 atoms): 567 to 1,196 s each on 16 vCPUs (AMD EPYC, Intel Xeon).", "r²SCAN+rVV10 elastic constants in VASP, 6 runs (98 atoms): 1,061 to 1,947 s each on 16 vCPUs (AMD EPYC, Intel Xeon).", "HSE06 levels in VASP, 4 runs (98 atoms): 211 to 349 s each on 16 vCPUs (AMD EPYC).", "r²SCAN optical spectrum in VASP, 4 runs (98 atoms): 539 to 1,105 s each on 16 vCPUs (AMD EPYC, Intel Xeon).", "r²SCAN response to a field in VASP (again, by damped steps, as the Born charges had missed their sum rule), 2 runs (98 atoms): 4,603 to 6,136 s each on 16 vCPUs (AMD EPYC, Intel Xeon).", "melt and quench on the learned potential PET-MAD-S 1.6 (with VASP's single points, to correct its pressure), 2 runs (98 atoms): 8,163 to 8,286 s each on 4 vCPUs (AMD EPYC)."]}